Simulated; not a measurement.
{"formula": "Na2HgCl4", "space_group": "Cmmm", "property": "relaxed structure and formation energy", "method": {"name": "r²SCAN+rVV10", "program": "dft"}, "notes": ["A learned potential took the relaxation's first steps, and DFT finished it. No distortion of lower symmetry was looked for, except any that an order of spins or orbitals brings, so the crystal may be unstable against one.", "The values with spin–orbit coupling rest on a further run, with no atom moved. All the others leave it out.", "The hull is built from a list of measured and predicted phases of these elements, in the same method. Most of those were relaxed by a learned potential and then loosely by DFT, which in a few left the potential's cell as it was.", "A label such as Cl1 counts that element's sites, in the structure's order.", "The formation energy is relative to bcc Na, solid Hg and Cl₂ molecules.", "The gap of a halide in r²SCAN+rVV10 is typically 25 to 35% too narrow, by our tests."], "structure": {"cell": {"a": 7.827, "b": 11.12, "c": 3.923}, "sites": [["Na", "4e", 0.25, 0.25, 0], ["Hg", "2c", 0.5, 0, 0.5], ["Cl", "4g", 0.2629, 0, 0], ["Cl", "4j", 0, 0.2596, 0.5]], "relaxed_in": "r²SCAN+rVV10", "before_relaxation": {"source": "a calculated one, made by putting other elements into a structure from the Materials Project or the Crystallography Open Database and relaxing it with the learned potential PET-OMat", "space_group": "Cmmm", "cell": {"a": 8.161, "b": 11.363, "c": 4.041}, "sites": [["Na", "4e", 0.25, 0.25, 0], ["Hg", "2c", 0.5, 0, 0.5], ["Cl", "4g", 0.2708, 0, 0], ["Cl", "4j", 0, 0.2642, 0.5]]}}, "values": {"formation_energy_eV_per_atom": -1.577, "energy_above_hull_meV_per_atom": 12, "cohesive_energy_eV_per_atom": 2.76, "band_gap_eV": 2.89, "gap_is_direct": true, "least_direct_gap_eV": 2.89, "density_g_per_cm3": 3.78, "volume_Å3_per_atom": 24.39, "magnetic_order": "none", "formation_energy_with_spin_orbit_eV_per_atom": -1.572, "band_gap_with_spin_orbit_eV": 2.86, "least_direct_gap_with_spin_orbit_eV": 2.86, "dimensions_of_bonding": 3, "is_polar": false, "nearest_neighbours_Å": {"Hg–Cl": 2.67, "Na–Cl": 2.77}, "neighbours": {"Na": "6 Cl (4 at 2.77 and 2 at 2.78 Å) [NaCl₆ octahedron, angles 86 to 94°]", "Hg": "6 Cl (2 at 2.67 and 4 at 2.70 Å) [HgCl₆ octahedron, angles 87 to 93°]", "Cl1": "2 Hg at 2.70 Å and 2 Na at 2.78 Å", "Cl2": "1 Hg at 2.67 Å and 4 Na at 2.77 Å"}, "shortest_distances_of_other_pairs_Å": {"Na–Na": 3.91, "Hg–Hg": 3.92, "Na–Hg": 3.92}, "lowest_mixture_of_other_formulas": [{"formula": "NaCl", "space_group": "Fm-3m", "share_of_atoms": 0.571, "formation_energy_eV_per_atom": -2.147, "structure_is_from": "the Materials Project"}, {"formula": "HgCl2", "space_group": "Pnma", "share_of_atoms": 0.429, "formation_energy_eV_per_atom": -0.845, "structure_is_from": "the Materials Project"}], "energy_above_that_mixture_meV_per_atom": 12}, "notes_on_the_results": {"notes": ["Through its 6 Cl, Na shares edges with 4 Na and 4 Hg, and corners with 6 Na (Na–Cl–Na 176°). Through its 6 Cl, Hg shares edges with 8 Na and 2 Hg.", "Another structure of this formula, one built by analogy in space group Pbam, lies 4 meV per atom above the crystal, which counts as a tie, and its volume is about 4% smaller.", "No moments survive from a start with parallel spins.", "The band gap is direct, at Γ. The valence bands are as high at the zone-boundary point k = (0, 1, 0.5), to within 0.01 eV. Here k is in the reciprocal axes of the conventional cell."], "on_the_method": {"known_error": "On compounds with a large volume per atom in our tests, it missed measured formation enthalpies by 0.06 eV per atom and volumes by 1.7% on average. Its competing phases and elements may have used any of our builds. Put on one zero, their energies agreed within 0.13 meV per atom in nine of ten, but about one magnetic run in fifty ended in another state."}}, "run_times": {"relaxation_and_ground_state": ["r²SCAN+rVV10 single point, 3 runs (7 atoms): from 7 s (32 k-points) to 10 s (240 k-points) on 4 vCPUs (Intel Xeon), summing to 25 s.", "r²SCAN+rVV10 relaxation (7 atoms, 54 k-points, 6 steps): 10 s on 4 vCPUs (Intel Xeon).", "r²SCAN+rVV10 single point with band energies, 2 runs (7 atoms, 54 k-points): 11 s (bands at 81 k-points) and 11 s (bands at 26 k-points) on 4 vCPUs (Intel Xeon).", "r²SCAN+rVV10+SOC single point with band energies (7 atoms, 32 k-points, bands at 10 k-points): 13 s on 4 vCPUs (Intel Xeon).", "Together these used 4.7 vCPU-minutes."]}}